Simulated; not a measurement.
{"formula": "CsMnInI4", "space_group": "P2_1/m", "property": "altermagnetism and spin splitting", "method": {"name": "r²SCAN+U+rVV10 (U = 1.7 eV on Mn)", "program": "dft", "known_error": "Its classing of a given order agreed with a second analysis for all 137 antiferromagnets in our tests, so it is as sure as the calculated order and structure."}, "notes": ["These values belong to the calculated collinear order, which may well not be the real one, and another order would have others.", "In the calculated order, spins are opposed in half of the Mn–Mn pairs at 6.64 Å and in half at 6.82 Å. The real crystal's pattern can be another.", "The values leave out spin–orbit coupling.", "The remaining notes are on the crystal's structure and ground state.", "In our tests on five chlorides and bromides, the gap in r²SCAN with a U was up to 1.5 eV too narrow.", "With spin–orbit coupling a gap in r²SCAN+U+rVV10 is usually too narrow, so it needn't be nearer the real one than the gap without.", "r²SCAN+U+rVV10 can choose the wrong magnetic order, or give one to a crystal that really has none."], "caution": "The crystal's structure or ground state is in some doubt; see the notes after the results.", "structure": {"cell": {"a": 7.792, "b": 8.009, "c": 10.178, "beta": 108.57}, "sites": [["Cs", "2e", 0.1981, 0.25, 0.0339], ["Mn", "2e", 0.7896, 0.25, 0.2242], ["In", "2e", 0.2625, 0.25, 0.5641], ["I", "2e", 0.5659, 0.25, 0.3776], ["I", "2e", 0.6439, 0.25, 0.9435], ["I", "4f", 0.0308, 0.5057, 0.3017]], "relaxed_in": "r²SCAN+U+rVV10 (U = 1.7 eV on Mn)", "starting_structure": "a calculated one from the Alexandria database"}, "values": {"is_altermagnet": false, "largest_spin_moment_within_a_sphere_μB": 4.48}, "ground_state": {"method": "r²SCAN+U+rVV10", "program": "dft", "energy_above_hull_meV_per_atom": 50, "magnetic_order": "antiferromagnetic"}, "notes_on_the_results": {"notes": ["It isn't an altermagnet, since a translation takes one spin's atoms to the other's, which makes the two spins' bands the same at every k-point. None of the orders that were searched is one.", "The remaining notes are on the crystal's structure and ground state.", "The ground state's band edges weren't searched for again with spin–orbit coupling, so its gap with that may be too wide."]}}